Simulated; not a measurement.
{"title": "an adsorbed Cu atom taking Cl from the terrace, and leaving as CuCl, on Cu(111) with 1 Cl on the cell's terrace", "sort": "a metal adatom's uptake of a ligand, and its desorption", "process": "chemical etching, by neutral molecules or atoms in a vacuum, with no ions, light or solvent", "equation": "*Cu + *Cl → CuCl(g)", "notation": "A star marks an atom or group that is bound to the metal, and (g) one molecule in the gas. The adatom is written with every ligand that touches it, whether or not that also touches the terrace.", "surface": "Cu(111), with one Cu adatom as *Cu, and 1 further Cl on the terrace in each cell (1.1 per nm²). A learned potential relaxed 204 arrangements, and DFT 3 of the lowest that have just those ligands on the adatom, a further Cl near it and a whole terrace. The lowest that kept those ligands and the terrace in DFT is used, and another form may be lower.", "series": [{"series": "A metal's adatom takes a ligand from the terrace and desorbs (the element that it takes: Cl; the atoms of that element that it already has: 0; its other ligands, which are O atoms: 0; the atoms of that element on the cell's terrace: 1)", "what_changes": "the metal and its face", "here": "Cu on Cu(111)"}, {"series": "A metal's adatom takes a ligand from the terrace and desorbs (the metal and its face: Cu on Cu(111); the atoms of that element that it already has: 0; its other ligands, which are O atoms: 0; the atoms of that element on the cell's terrace: 1)", "what_changes": "the element that it takes", "here": "Cl"}, {"series": "A metal's adatom takes a ligand from the terrace and desorbs (the metal and its face: Cu on Cu(111); the element that it takes: Cl; its other ligands, which are O atoms: 0; the atoms of that element on the cell's terrace: 1)", "what_changes": "the atoms of that element that it already has", "here": 0}], "method": {"slab": "The slab was cut from the bulk crystal, with 4 atomic layers. The lowest 2 are held at the bulk's places. For this record DFT relaxed all but the 32 held atoms of the slab's 66 (Cu₆₅Cl), in a periodic cell of 10.07 by 10.07 Å at 120° (0.88 nm²) that is 22.5 Å high.", "dft": "Plane-wave PAW DFT, with a cutoff of 510 eV (around which the plane waves fade out), a 4×4 mesh of k-points shifted from Γ by 0.5 and 0.5 of a step, Gaussian smearing of 0.2 eV and a dipole correction. Each gas is one molecule in a box, at the same cutoff. Structures were converged on r²SCAN+rVV10's own forces, to 0.03 eV/Å unless a doubt says otherwise, by our optimiser, in which a learned potential only chooses the next point. Each energy is then a single point with a search for lower electronic states, magnetic ones included. The values in rev-vdW-DF2 and RPBE are such single points on r²SCAN+rVV10's structures, and not those methods' own minima or saddles. RPBE has no dispersion term, so can put a state that dispersion binds, as it does a large adsorbed molecule, far too high.", "search": "Paths were searched with the potential PET-MAD (PET-MAD-S 1.6, learned from r²SCAN without spin), with D3(BJ) added. From 2 choices of reacting atoms it relaxed 109 poses with the bonds half made, tried to climb from 3 of them to saddles, and drove the bonds from 10 other starts, and found 12 paths, repeats included. The choices were of these sorts: with Cl pulled along the terrace; with Cl pulled off the terrace. 5 of the lowest paths were then tried in DFT. The record gives the lowest, preferring those without side reactions. Each saddle has a negative curvature in DFT, and was followed down on both sides. A lower path, or another reaction altogether, may exist. Beside those counts, a second search from 22 new starts, with another learned potential, offered DFT two further paths. The path that is given came from it. The path leaves out a move of over 1 Å on the terrace. So a learned potential tried 219 hops, turns and uptakes, in search of a whole route, with any minima that the terrace's symmetry or an exchange of like atoms relates taken as one. DFT sized 1 route, by a few steps of relaxation at new minima, and across the proposed modes of new saddles.", "zero_point_terms": "They are harmonic, from the vibrations of 8 atoms at and around the reacting bonds, with all the others held.", "warnings": "The optimiser's points go through the program's interface for dynamics, which can warn of a trajectory's energy whenever the search jumps to an unrelated structure. A real change of electronic state at a given structure shows against its single point, and is then listed as a doubt."}, "known_errors": ["This sort of step hasn't been checked against measurements. In a related check of 14 measured bonds of H, O, Cl and I atoms to metals, r²SCAN+rVV10 overbound by a mean 12% (28% in the four with a halogen), where RPBE erred by 5%.", "In 25 such steps whose site and path were searched again, from other seeds and harder, the barrier moved by a mean 0.09 eV (16%). It fell by 0.1 to 0.2 eV in four, and rose by 0.1 to 0.5 eV in six. ", "Energies are electronic ones, extrapolated to no smearing, with no zero-point, thermal or entropy terms and no spin–orbit coupling. They hold for this slab and coverage, and the slab's size wasn't varied for this case.", "The adatom stands for one that a step edge, an ion or earlier etching has supplied, and the cost of making it isn't included. Real metals often etch through a thicker reacted layer, or as dimers and trimers, which weren't calculated."], "reacting_bonds": {"mechanism_searched": "The adatom binds one more Cl, which may also stay bound to the terrace. The path ends at the adsorbed CuCl, if that has a minimum, and the desorption is then given only as an energy.", "bonds_to_form": ["Cu65–Cl66"], "bonds_free_to_break_or_stay": ["Cu53–Cl66", "Cu54–Cl66", "Cu58–Cl66"]}, "outcome": "One saddle was found on the path. The step's largest rise is from the path's end to the products apart. The barrier counts from before a move of 1.5 Å to the path's start, whose own saddle wasn't located. At the path's end the new ligand is on 1 terrace atom.", "values": [{"quantity": "barrier", "definition": "The energy of the saddle less that of the surface before the step. The path itself starts 0.03 eV above the latter, and no saddle between those two was converged.", "eV": {"r²SCAN+rVV10": 0.14, "rev-vdW-DF2": 0.11, "RPBE": 0.08}, "agreement": "The slab's 2 methods with dispersion span 0.03 eV, or 21% of r²SCAN+rVV10's value.", "zero_point_term_to_add_eV": {"r²SCAN+rVV10": -0.01}}, {"quantity": "reverse barrier", "definition": "The energy of the saddle less that of the path's end.", "eV": {"r²SCAN+rVV10": 0.2, "rev-vdW-DF2": 0.19, "RPBE": 0.26}, "agreement": "The slab's 2 methods with dispersion span 0.01 eV, or 5% of r²SCAN+rVV10's value.", "zero_point_term_to_add_eV": {"r²SCAN+rVV10": -0.01}}, {"quantity": "largest rise", "definition": "Each method's own largest rise from one state to a later one, between the reactants and the products, among the states that it calculated. In r²SCAN+rVV10 it's from the path's end to the products apart.", "eV": {"r²SCAN+rVV10": 2.91, "rev-vdW-DF2": 2.41, "RPBE": 1.62}, "agreement": "The slab's 2 methods with dispersion span 0.50 eV, or 17% of r²SCAN+rVV10's value.", "zero_point_term_to_add_eV": {"r²SCAN+rVV10": -0.03}}, {"quantity": "reaction energy", "definition": "The energy of the products apart less that of the surface before the step. It's negative where the step releases energy. The surface after was relaxed from this path's end, and may not be in its lowest form.", "eV": {"r²SCAN+rVV10": 2.85, "rev-vdW-DF2": 2.32, "RPBE": 1.44}, "agreement": "The slab's 2 methods with dispersion agree on the sign, and span 0.53 eV, or 19% of r²SCAN+rVV10's value. RPBE, without dispersion, has the same sign as r²SCAN+rVV10.", "zero_point_term_to_add_eV": {"r²SCAN+rVV10": -0.03}}, {"quantity": "reaction energy before anything leaves", "definition": "The energy of the path's end less that of the surface before the step. The path's end may not be the adsorbed product's lowest form.", "eV": {"r²SCAN+rVV10": -0.06, "rev-vdW-DF2": -0.08, "RPBE": -0.18}, "agreement": "The slab's 2 methods with dispersion agree on the sign, and span 0.02 eV. RPBE, without dispersion, has the same sign as r²SCAN+rVV10.", "zero_point_term_to_add_eV": {"r²SCAN+rVV10": 0.0}}, {"quantity": "desorption energy of what leaves", "definition": "The energy of the products apart less that of the path's end. It includes the surface's relaxation afterwards, and no barrier to it was searched for. The path's end may not be the adsorbed product's lowest form.", "eV": {"r²SCAN+rVV10": 2.91, "rev-vdW-DF2": 2.41, "RPBE": 1.62}, "agreement": "The slab's 2 methods with dispersion agree on the sign, and span 0.50 eV, or 17% of r²SCAN+rVV10's value. RPBE, without dispersion, has the same sign as r²SCAN+rVV10.", "zero_point_term_to_add_eV": {"r²SCAN+rVV10": -0.03}}], "rate_constants": {"about": "log₁₀ of rates in s⁻¹ over one saddle at one site, by harmonic transition-state theory. Each takes its method's energies, and r²SCAN+rVV10's quantum vibrations of the atoms that the zero-point terms cover, with those under 50 cm⁻¹ raised to that. The spread is that of the methods with dispersion. It isn't the whole error, since tunnelling, other paths, anharmonic motion and the other atoms' entropy are left out. None is given where a barrier is too low for the theory, or from a molecule that the method binds by under 3kT. They haven't been checked against measurements, and aren't rates of growth or etching.", "tables": [{"of": "From the surface before the step over the saddle. The products lie above this saddle, so the whole step can be far slower.", "rates": [{"celsius": 25, "log10_per_second": {"r²SCAN+rVV10": 10.0, "rev-vdW-DF2": 10.5, "RPBE": 11.0}, "spread_in_decades": 0.5}, {"celsius": 250, "log10_per_second": {"r²SCAN+rVV10": 11.0, "rev-vdW-DF2": 11.3, "RPBE": 11.6}, "spread_in_decades": 0.3}, {"celsius": 600, "log10_per_second": {"r²SCAN+rVV10": 11.6, "rev-vdW-DF2": 11.8, "RPBE": 11.9}, "spread_in_decades": 0.2}]}, {"of": "Backwards from the path's end over the saddle.", "rates": [{"celsius": 25, "log10_per_second": {"r²SCAN+rVV10": 9.0, "rev-vdW-DF2": 9.1, "RPBE": 8.0}, "spread_in_decades": 0.1}, {"celsius": 250, "log10_per_second": {"r²SCAN+rVV10": 10.5, "rev-vdW-DF2": 10.6, "RPBE": 9.9}, "spread_in_decades": 0.1}, {"celsius": 600, "log10_per_second": {"r²SCAN+rVV10": 11.3, "rev-vdW-DF2": 11.3, "RPBE": 10.9}, "spread_in_decades": 0.0}]}]}, "notes": ["A separate search found no form of the adsorbed product that lies more than 0.05 eV below the path's end in r²SCAN+rVV10."], "states": {"about": "All of these are r²SCAN+rVV10's, unless a key names another method. An atom's number is its place in the cell, and a bonded neighbour is any atom within about 1.3 times the sum of the covalent radii, which at a saddle can be a mere contact. Energies count from the surface before the step, with any arriving gas far away. An imaginary wavenumber is from DFT's curvature along a direction that the optimiser's model gave, so its size is a lower limit. Where a molecule has no bound empty level, its LUMO is a state of its box. A d band's centre is taken from 10 eV below the Fermi level to 5 eV above. The dipole is the whole cell's, and is positive where its positive end is on top.", "in_order": [{"state": "the surface before the step", "is": "a minimum", "energy_eV": 0.0, "lengths_Å": {"Cu65–Cl66": 4.4, "Cu53–Cl66": 2.38, "Cu54–Cl66": 2.36, "Cu58–Cl66": 2.36}, "bonded_neighbours_Å": {"Cu53": "Cl66 2.38, 9 Cu at 2.48 to 2.63", "Cu54": "Cl66 2.36, 9 Cu at 2.48 to 2.63", "Cu58": "Cl66 2.36, 9 Cu at 2.48 to 2.62", "Cu65": "Cu56 2.34, Cu51 2.35, Cu52 2.35", "Cl66": "Cu54 2.36, Cu58 2.36, Cu53 2.38"}, "bader_charges_e": {"Cu53": 0.16, "Cu54": 0.14, "Cu58": 0.14, "Cu65": 0.05, "Cl66": -0.56}, "work_function_eV": 4.62, "d_band_centres_from_the_fermi_level_eV": {"Cu53": -2.72, "Cu54": -2.77, "Cu58": -2.77, "Cu65": -2.04}, "dipole_e_Å": 0.16}, {"state": "the path's start", "is": "a minimum", "energy_eV": 0.03, "lengths_Å": {"Cu65–Cl66": 3.94, "Cu53–Cl66": 2.39, "Cu54–Cl66": 3.52, "Cu58–Cl66": 2.36}, "other_bonds_since_the_reactants": "Cu57–Cl66 formed"}, {"state": "the saddle", "is": "a saddle", "energy_eV": 0.14, "lengths_Å": {"Cu65–Cl66": 3.03, "Cu53–Cl66": 2.34, "Cu54–Cl66": 3.93, "Cu58–Cl66": 3.01}, "angles_deg": {"Cu53–Cl66–Cu65": 75, "Cu54–Cl66–Cu65": 103, "Cu58–Cl66–Cu65": 129}, "imaginary_wavenumber_per_cm": 67, "bonded_neighbours_Å": {"Cu53": "Cl66 2.34, 9 Cu at 2.50 to 2.60", "Cu54": "9 Cu at 2.48 to 2.53", "Cu58": "9 Cu at 2.48 to 2.57", "Cu65": "Cu56 2.33, Cu52 2.36, Cu51 2.38", "Cl66": "Cu53 2.34, Cu57 2.34"}, "bader_charges_e": {"Cu53": 0.16, "Cu54": -0.02, "Cu58": 0.04, "Cu65": 0.12, "Cl66": -0.58}, "work_function_eV": 4.72, "dipole_e_Å": 0.11, "other_bonds_since_the_reactants": "Cu57–Cl66 formed"}, {"state": "the path's end", "is": "a minimum", "energy_eV": -0.06, "lengths_Å": {"Cu65–Cl66": 2.2, "Cu53–Cl66": 2.38, "Cu54–Cl66": 3.92, "Cu58–Cl66": 3.88}, "bonded_neighbours_Å": {"Cu53": "Cl66 2.38, 9 Cu at 2.55 to 2.62", "Cu54": "9 Cu at 2.49 to 2.55", "Cu58": "9 Cu at 2.49 to 2.55", "Cu65": "Cl66 2.20, Cu56 2.34, Cu52 2.34, Cu51 2.44", "Cl66": "Cu65 2.20, Cu53 2.38"}, "bader_charges_e": {"Cu53": 0.17, "Cu54": -0.01, "Cu58": -0.01, "Cu65": 0.28, "Cl66": -0.56}, "work_function_eV": 5.02, "dipole_e_Å": -0.04}, {"state": "the surface after the step", "is": "a minimum", "bonded_neighbours_Å": {"Cu53": "9 Cu at 2.50 to 2.52", "Cu54": "9 Cu at 2.50 to 2.52", "Cu58": "9 Cu at 2.50 to 2.52"}, "bader_charges_e": {"Cu53": -0.03, "Cu54": -0.03, "Cu58": -0.03}, "work_function_eV": 4.93, "dipole_e_Å": 0.0}, {"state": "the leaving gas", "is": "a molecule of CuCl", "lengths_Å": {"Cu65–Cl66": 2.02}, "bonded_neighbours_Å": {"Cu65": "Cl66 2.02", "Cl66": "Cu65 2.02"}, "bader_charges_e": {"Cu65": 0.54, "Cl66": -0.54}, "homo_lumo_gap_eV": {"r²SCAN+rVV10": 2.48}}]}, "structures": {"about": "Positions in Å of the reacting groups and the atoms that hold them, with the vacuum along +z. The minima and saddles are r²SCAN+rVV10's. The slab is periodic in its plane, so two bonded atoms may be printed a cell apart.", "the path's start": "Cu51 2.51 1.43 12.11; Cu52 1.22 3.64 12.12; Cu53 2.47 5.79 12.21; Cu54 1.22 8.02 12.12; Cu56 3.79 3.61 12.12; Cu57 5.07 5.80 12.19; Cu58 3.76 8.05 12.19; Cu65 2.49 2.87 13.95; Cl66 3.80 6.59 14.04", "the saddle": "Cu51 2.51 1.45 12.17; Cu52 1.21 3.63 12.12; Cu53 2.47 5.82 12.21; Cu54 1.23 8.02 12.13; Cu56 3.81 3.61 12.07; Cu57 5.07 5.82 12.21; Cu58 3.77 8.03 12.14; Cu65 2.56 3.02 13.95; Cl66 3.76 5.80 14.16", "the path's end": "Cu51 2.51 1.47 12.20; Cu52 1.18 3.62 12.06; Cu53 2.51 5.81 12.30; Cu54 1.24 8.01 12.14; Cu56 3.83 3.63 12.05; Cu57 5.05 5.83 12.13; Cu58 3.77 8.01 12.14; Cu65 2.51 3.18 13.94; Cl66 2.57 5.28 14.61"}, "run_times": ["search for an adatom's site with the learned potential PET-MAD and D3(BJ), 2 runs (66 atoms): 129 to 380 s each on 16 vCPUs (AMD EPYC, Intel Xeon).", "r²SCAN+rVV10 relaxation, with the learned potential PET-MAD choosing the steps, 9 runs (64 to 66 atoms): 106 to 748 s each on 16 vCPUs (AMD EPYC, Intel Xeon, Intel Xeon 6975P-C).", "r²SCAN+rVV10 single point, with a search for lower electronic states, 11 runs (64 to 66 atoms): 605 to 1,226 s each on 16 vCPUs (AMD EPYC, Intel Xeon).", "r²SCAN+rVV10 relaxations of a molecule in the DFT code, from several shapes and spins (2 atoms): 135 s on 8 vCPUs (AMD EPYC).", "search for the step's paths with the learned potential PET-MAD and D3(BJ) (66 atoms): 342 s on 16 vCPUs (Intel Xeon).", "starts for a second search with the learned potential PET-MAD and D3(BJ) (66 atoms): 324 s on 8 vCPUs (AMD EPYC).", "searches for saddles and their ends with a learned potential, and not DFT, 6 runs (66 atoms): 6 to 30 s each on one shared H100.", "single points on a second search's paths with the learned potential PET-MAD and D3(BJ) (66 atoms): 36 s on 4 vCPUs (AMD EPYC).", "r²SCAN+rVV10 search for saddles and their ends in the DFT code, with the learned potential PET-MAD choosing the steps (66 atoms): 1,951 s on 16 vCPUs (Intel Xeon).", "r²SCAN+rVV10 relaxation of a molecule in the DFT code, with the learned potential PET-MAD choosing the steps, 2 runs (2 atoms): 26 s each on 8 vCPUs (AMD EPYC).", "r²SCAN+rVV10 single point of a molecule in the DFT code, with a search for lower electronic states, 2 runs (2 atoms): 39 to 41 s each on 8 vCPUs (AMD EPYC).", "rev-vdW-DF2 single point of a molecule in the DFT code, with a search for lower electronic states (2 atoms): 21 s on 8 vCPUs (AMD EPYC).", "RPBE single point of a molecule in the DFT code, with a search for lower electronic states (2 atoms): 12 s on 8 vCPUs (AMD EPYC).", "rev-vdW-DF2 single point, with a search for lower electronic states, 2 runs (66 atoms): 336 to 503 s each on 16 vCPUs (AMD EPYC).", "RPBE single point, with a search for lower electronic states, 2 runs (66 atoms): 317 to 375 s each on 16 vCPUs (AMD EPYC, Intel Xeon).", "rev-vdW-DF2 single points on 3 structures in the DFT code, with a search for lower electronic states (66 atoms): 851 s on 16 vCPUs (AMD EPYC).", "RPBE single points on 3 structures in the DFT code, with a search for lower electronic states (66 atoms): 838 s on 16 vCPUs (AMD EPYC).", "r²SCAN+rVV10 force constants by finite differences in the DFT code, 4 runs (64 to 66 atoms): 1,188 to 2,106 s each on 16 vCPUs (AMD EPYC).", "r²SCAN+rVV10 force constants by finite differences in the DFT code (2 atoms): 35 s on 8 vCPUs (AMD EPYC).", "relaxations with a learned potential, and not DFT (66 atoms): 1 s on one shared H100.", "r²SCAN+rVV10 rough relaxation of a proposed saddle across its mode in the DFT code, with the learned potential PET-MAD choosing the steps, 5 runs (66 atoms): 84 to 153 s each on 16 vCPUs (AMD EPYC, AMD EPYC 9755, Intel Xeon 6975P-C).", "r²SCAN+rVV10 rough relaxation of a proposed minimum in the DFT code, with the learned potential PET-MAD choosing the steps, 4 runs (66 atoms): 113 to 174 s each on 16 vCPUs (AMD EPYC 9755, Intel Xeon 6975P-C, Intel Xeon Platinum 8488C)."]}